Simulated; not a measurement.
{"fragment": "Ti(CH3CH(CH3)OH)(NH)", "formula": "TiC3H9NO", "face": "TiN(100)", "about": "Part of a network of reactions for the thermal atomic layer deposition of TiN on itself. The slab was cut from the crystal at rev-vdW-DF2's lattice (a = 4.230 Å), and is 6.4 Å thick, with its lowest 50% of atoms held and N and Ti outermost. In rev-vdW-DF2 it had the lowest surface energy of 6 endings with the film's own formula, of 6 low-index faces that aren't polar, each in its smallest cell. In rev-vdW-DF2's tests of this slab with Cl, CO and an adatom, a finer k-mesh than the energies' moved an energy of adsorption by up to 0.03 eV (1.4%), a wider cell (where the site was the same) by 0.010 eV (0.5%), and more held layers by 0.12 eV (6.2%), where the percentages are of those energies' mean size. Its low work function can bring the program's warning of density in the vacuum, but 7.5 Å more vacuum moved the energies of NH₃, NH₂ and Br by under 0.001 eV (0.1% of their binding). Vibrations are taken on a rigid slab, so by the reduced mass the stretch of a bond to one of its N, other than H's, can be a quarter or more too low.", "method": "Plane-wave PAW DFT. rev-vdW-DF2 made the structures and vibrations, from starts that learned potentials proposed, and r²SCAN+rVV10, optB88-vdW and RPBE are single points on those structures. optB88-vdW is close kin to rev-vdW-DF2, so their agreement shows little, and RPBE has no dispersion, so it binds large fragments too weakly. A star marks what is adsorbed. Each fragment is alone in its cell on a clean face, where a film that grows is crowded and rough. Energies are electronic, with no zero-point energy unless they say so. The slab is Ti48N48, with its lowest 48 atoms held, in a cell of 1.07 nm² by 25 Å, with a dipole correction. Its k-mesh is 2×2 shifted for structures and 3×3 for energies, which are extrapolated from a Gaussian smearing of 0.2 eV. Each energy had a search for lower electronic states. rev-vdW-DF2's also tested for a magnet, and the other methods have spin only where it found one. Free molecules and solids were relaxed in rev-vdW-DF2 too, in cells and meshes of their own, and each method has one cutoff for them and the slab. Atoms count as bonded within 1.22 times the sum of their covalent radii plus 0.1 Å, and hollows of different stacking aren't told apart. Wavenumbers are with the slab held still, so by the reduced mass the stretch of a bond to one of its atoms is too low, by up to about half where that atom is much the lighter.", "search": "The learned potential PET-MAD relaxed 112 starts, which were made by docking it at random sites. It then tried 96 changes to the lowest. Another learned potential relaxed 144 more starts. DFT relaxed 5 of the proposed structures.", "known_errors": ["Against 9 binding energies of H, O and small molecules on Ru, Rh and Ir, derived from measurements, the mean absolute error was 0.33 eV (29% of the mean size) in rev-vdW-DF2, 0.49 (43%) in r²SCAN+rVV10, 0.33 (29%) in optB88-vdW and 0.29 (25%) in RPBE. In rev-vdW-DF2, all of them were too strong. RPBE's error is mostly that of NH₃ and two alkanes, which it binds too weakly or not at all. In rev-vdW-DF2, 7 differences between them of over 0.2 eV (0.61 on average) were 25% off, and 100% had the right sign. So rev-vdW-DF2 missed our pass mark (0.2 eV and 25%, with differences under 50% off and 85% right in sign). Trends between faces are barely tested. No measured case had a halogen, a precursor or a large ligand, or was on Mo or a compound.", "In all 26 whole reactions that were checked against tabulated enthalpies (of metal halides, carbonyls and RuO₄), all four methods put the way from the gaseous precursor to the film too far uphill, by a mean 1.6 to 1.9 eV a molecule (47% to 57% of the mean size). Their spread doesn't show this error, and how it's shared among the steps is unknown.", "A random 75 early fragments were searched again, about three times as hard and from another seed. In rev-vdW-DF2 that found a state over 0.1 eV lower (3% of a mean formation energy) in 6 of them, by at most 0.8 eV. The larger ones among them had had about 50 to 65 starts on PET-MAD, where later ones have 112."], "formation_energy_eV": {"reaction": "Ti(solid) + 3 CH4(g) + H2O(g) + NH3(g) → Ti(CH3CH(CH3)OH)(NH)* + 4 H2(g)", "rev-vdW-DF2": 1.29, "r²SCAN+rVV10": 1.39, "optB88-vdW": 1.02, "RPBE": 3.18, "range": "2.16 eV, 126% of their mean size (0.37 eV without RPBE)", "signs": "agree"}, "in_rev-vdW-DF2": {"bonded": "Ti to 1 N and 4 Ti; O to 1 Ti; N to 1 Ti", "bonds_to_the_slab_Å": {"Ti1–N(s)": [1.9], "Ti1–Ti(s)": [2.82, 2.91, 3.05, 3.05], "O12–Ti(s)": [2.49], "N14–Ti(s)": [2.11]}, "own_bonds_Å": {"C2–C6": 1.51, "C6–C8": 1.52, "Ti1–O12": 2.14, "C6–O12": 1.47, "Ti1–N14": 1.81}, "bader_charge_e": 0.13, "bader_charges_e": {"Ti1": 1.26, "C2": 0.02, "C6": 0.43, "C8": 0.02, "O12": -1.2, "N14": -1.36}, "work_function_eV": {"clean": 3.17, "with_it": 2.67}, "d_band_centre_of_the_bonded_atoms_when_clean_eV": 0.79, "largest_move_of_a_slab_atom_Å": 0.22, "wavenumbers_cm-1": "31 51 65 98 113 132 153 155 229 251 297 309 358 389 420 448 482 537 741 786 821 904 912 924 1091 1108 1149 1227 1323 1350 1363 1373 1427 1431 1443 1451 2360 2912 2935 2941 3000 3010 3015 3018 3447", "poses_and_their_eV_above_it_on_the_structures_mesh": [["Ti to 1 N and 4 Ti; O to 1 Ti; N to 1 Ti", 0.0], ["Ti to 1 N and 4 Ti; N to 1 Ti", 0.01]], "structure_Å": "Ti1 0.00 0.00 1.89; C2 -0.42 -3.19 3.79; H3 -0.69 -2.31 4.39; H4 -1.18 -3.32 3.00; H5 -0.44 -4.07 4.45; C6 0.96 -3.03 3.19; H7 1.20 -3.92 2.57; C8 2.06 -2.78 4.20; H9 1.84 -1.88 4.80; H10 3.03 -2.64 3.70; H11 2.15 -3.64 4.88; O12 0.90 -1.90 2.25; H13 1.74 -1.85 1.62; N14 -0.44 1.74 2.13; H15 -0.57 2.59 2.70; Ti(s) 0.30 -2.25 -0.14; Ti(s) -0.53 2.07 0.05; Ti(s) 2.08 0.40 -0.10; Ti(s) -2.26 -0.51 -0.09; N(s) -0.08 -0.09 0.00"}, "run_times": ["a search for a fragment's poses with the learned potential PET-MAD (111 atoms): 1,088 s on 16 vCPUs (Intel Xeon).", "relaxations with a learned potential, and not DFT (111 atoms): 44 s on one shared H100.", "rev-vdW-DF2 relaxation of a slab, 6 runs (96 to 111 atoms): 72 to 1,065 s each on 16 vCPUs (AMD EPYC, Intel Xeon).", "rev-vdW-DF2 single point on a slab, with a search for lower electronic states, 4 runs (96 to 111 atoms): 53 to 349 s each on 16 vCPUs (AMD EPYC, Intel Xeon).", "r²SCAN+rVV10 single point on a slab, with a search for lower electronic states, 2 runs (96 to 111 atoms): 141 to 446 s each on 16 vCPUs (AMD EPYC, Intel Xeon).", "optB88-vdW single point on a slab, with a search for lower electronic states, 2 runs (96 to 111 atoms): 53 to 68 s each on 16 vCPUs (AMD EPYC).", "RPBE single point on a slab, with a search for lower electronic states, 2 runs (96 to 111 atoms): 109 to 125 s each on 16 vCPUs (Intel Xeon).", "rev-vdW-DF2 force constants of an adsorbate by finite differences in the DFT code, 3 runs (111 atoms): 734 to 1,632 s each on 16 vCPUs (AMD EPYC, Intel Xeon)."]}